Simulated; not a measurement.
{"formula": "LaOs4Sb12", "space_group": "Im-3", "property": "relaxed structure and ground state", "method": {"name": "revTPSS", "program": "VASP 6.6.1", "in_general": "The crystal is relaxed with density functional theory in VASP, a plane-wave PAW code, using revTPSS, a meta-GGA functional, with spin. DFT starts from a learned potential's guess (PET-MAD or PET-OMat) where that lies near the starting structure, and from the starting structure too where the guess goes far. A few collinear magnetic orders are tried wherever a moment survives, and the relaxation keeps the starting symmetry unless such an order lowers it. All this is at 0 K, for perfectly ordered crystals, without zero-point energy, spin–orbit coupling, a Hubbard U or long-range dispersion forces. VASP gives the energies, forces and stresses, and our own optimiser moves the atoms and the cell, with the stress corrected for the finite cutoff.", "caveats": ["In our tests this functional took one or more elements, which it isn't run on, to energies that seem too low by over 0.1 eV per atom. A compound could do the same."]}, "values": {"volume_Å3_per_atom": 23.71, "density_g_per_cm3": 9.73, "formation_energy_eV_per_atom": -0.201, "band_gap_eV": 0.0, "magnetic_order": "none"}, "structure": {"cell": {"a": 9.307}, "sites": [["La", "2a", 0, 0, 0], ["Os", "8c", 0.25, 0.25, 0.25], ["Sb", "24g", 0, 0.1576, 0.3408]], "relaxed_in": "revTPSS", "starting_structure": "a calculated one from the Materials Project", "before_relaxation": {"space_group": "Im-3", "cell": {"a": 9.366}, "sites": [["La", "2a", 0, 0, 0], ["Os", "8c", 0.25, 0.25, 0.25], ["Sb", "24g", 0, 0.1574, 0.3404]]}}, "notes_on_the_results": {"notes": ["Relaxed LaOs₄Sb₁₂: space group Im-3, 17 atoms in the primitive cell, 23.71 Å³ per atom, 9.73 g/cm³", "Neighbours: La has 12 Sb at 3.49 Å [distorted icosahedron]. Os has 6 Sb at 2.62 Å [octahedron, angles 84 to 96°]. Sb has 2 Os at 2.62 Å (125° apart), 2 Sb at 2.93 and 2.96 Å and 1 La at 3.49 Å.", "Formation energy: −0.201 eV per atom, from double hcp La (space group P6_3/mmc), hcp Os (space group P6_3/mmc) and rhombohedral Sb (space group R-3m).", "Magnetism: no moments survive from a start with parallel spins.", "Band gap (revTPSS): none, so it is a metal. Its Fermi level lies about 0.6 eV below a gap of about 0.6 eV, with 1 hole between them for every 17 atoms. The density of states at the Fermi level, averaged over about 0.1 eV, is 0.55 per eV per atom."]}, "run_times": {"this_calculation": ["VASP, revTPSS single point (17 atoms, 3×3×3 k-mesh, spin-polarised, light settings): 25 min on 4 vCPUs (AMD EPYC).", "VASP, revTPSS single point (17 atoms, 5×5×5 k-mesh): 6.0 min on 16 vCPUs (AMD EPYC).", "The learned potential PET-OMat, finite-difference Hessian to precondition DFT's relaxation, 2 runs (17 atoms): 10 to 14 s each on 4 vCPUs (AMD EPYC).", "VASP, revTPSS relaxation, 2 runs (17 atoms, 3 steps): 11 min (5×5×5 k-mesh) and 22 min (4×4×4 k-mesh) on 16 vCPUs (AMD EPYC).", "VASP, revTPSS single point with band energies (17 atoms, 5×5×5 k-mesh, bands at 23 k-points): 19 min on 16 vCPUs (Intel Xeon).", "Together these used 17 vCPU-hours."]}}